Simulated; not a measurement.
{"title": "Co-reactant's ligand exchange, on TiN(111), with a full layer of NH in the places of the next N: first TiF₄ binds at N–H and loses F as HF; and in this step NH₃ replaces the grafted group's F with NH₂, releasing HF", "sort": "co-reactant's ligand exchange", "process": "Steps of this sort occur in a co-reactant's half-cycle of atomic layer deposition. These molecules and this surface are one of many combinations that were calculated for comparison, and need not be a working process.", "equation": "N–TiF₃* + NH₃ → N–TiF₂(NH₂)* + HF", "notation": "A star marks what is bound to the surface. The atoms before a grafted atom count the surface's hydrogens that its ligands have taken, and it may be bonded to more.", "surface": "TiN(111), with a full layer of NH in the places of the next N, carrying the product of N–H* + TiF₄ → N–TiF₃* + HF. Its Ti atom is bonded to one N of the face's own", "molecules": ["TiF₄, titanium tetrafluoride", "NH₃, ammonia", "HF, hydrogen fluoride"], "series": [{"series": "on several surfaces: first TiF₄ binds at X–H and loses F as HF; and in this step NH₃ replaces the grafted group's F with NH₂, releasing HF", "what_changes": "the surface", "here": "TiN(111), with a full layer of NH in the places of the next N"}, {"series": "on TiN(111), with a full layer of NH in the places of the next N: first TiL₄ binds at N–H and loses L as HL; and in this step NH₃ replaces the grafted group's L with NH₂, releasing HL", "what_changes": "the ligand L", "here": "F"}], "method": {"slab": "The slab was cut from the bulk crystal, with 7 atomic layers, of which 4 are Ti. The lowest 3 are held at the bulk's places. A held layer of O covers its back. The cell has r²SCAN+rVV10's own lattice constants. The full, ordered layer is an idealised ending. For this record DFT relaxed all but the 48 held atoms of the slab's 123 (Ti₄₉N₄₈H₁₁O₁₂F₃), in a periodic cell of 10.35 by 10.35 Å at 120° (0.93 nm²) that is 27.5 Å high.", "dft": "Plane-wave PAW DFT in our DFT code, with a cutoff of 570 eV (around which the plane waves fade out), a 3×3 mesh of k-points shifted from Γ by 0.5 and 0.5 of a step, Gaussian smearing of 0.2 eV and a dipole correction. Each gas is one molecule in a box, at the same cutoff. Structures were converged on r²SCAN+rVV10's own forces, to 0.03 eV/Å unless a doubt says otherwise, by our optimiser, in which a learned potential only chooses the next point. Each energy is then a single point with a search for lower electronic states, magnetic ones included. The values in rev-vdW-DF2 and RPBE are such single points on r²SCAN+rVV10's structures, and not those methods' own minima or saddles. RPBE has no dispersion term, so can put a state that dispersion binds, as it does a large adsorbed molecule, far too high.", "search": "Paths were searched with the potential PET-MAD (PET-MAD-S 1.6, learned from r²SCAN without spin), with D3(BJ) added. From 9 choices of reacting atoms it relaxed 210 poses with the bonds half made, tried to climb from 26 of them to saddles, and drove the bonds from 20 other starts, and found 36 paths, repeats included. The choices were of these sorts: at the grafted Ti, with the molecule's hydrogen going straight to the F; at the grafted Ti, with the molecule's proton passed on by an NH bonded to three Ti. A second learned potential made 145 further searches for saddles and relaxed 200 poses of the adsorbed gas. 6 of the lowest paths were then tried in DFT. The record gives one that runs downhill from the gas if there is one, and otherwise the lowest, preferring those without side reactions. Each saddle has a negative curvature in DFT, and was followed down on both sides. A lower path, or another reaction altogether, may exist. Any barrier between the gas and the path's start wasn't searched for in DFT.", "zero_point_terms": "They are harmonic, from the vibrations of 9 atoms at and around the reacting bonds, with all the others held. Each is for r²SCAN+rVV10's own states, and needn't suit a method whose value is between others.", "warnings": "The optimiser's points go through the program's interface for dynamics, which can warn of a trajectory's energy whenever the search jumps to an unrelated structure. A real change of electronic state at a given structure shows against its single point, and is then listed as a doubt."}, "known_errors": ["This sort of step missed our check against measurements. Against 4 measured apparent activation energies, of silanes with silica's OH and of water with Al–CH₃, with zero-point terms added, r²SCAN+rVV10 was off by 0.27 eV on average (31% of their mean size), and too low in 2. On the same structures the error was 0.26 eV (30%) in HSE06-D3(BJ), 0.28 eV (33%) in rev-vdW-DF2, 0.48 eV (56%) in RPBE. Of 5 differences over 0.3 eV between those cases, r²SCAN+rVV10 had the right sign in 3, and was off by 0.45 eV (55%) on average. One reference was measured in supercritical CO₂, and one is our slope through two measured rates. No barrier of a metal precursor, or on a nitride, was checked. As a rough test of energies, one molecule's ligand exchanges in r²SCAN+rVV10 released this share of a whole cycle's measured heat, which includes the film's condensation: 72% for Al₂O₃.", "In 97 random steps of this kind, searched with one potential, a second search with twice the tries found a path more than 0.1 eV lower, or one with no barrier, in 16, where barriers averaged 0.9 eV. Three slower ones hadn't ended, and neither search can find a mechanism that wasn't among its routes.", "On our structures, mostly of non-metals, VASP's single points repeated 133 of r²SCAN+rVV10's barriers to 0.008 eV on average (1% of their mean size), and 159 reaction energies to 0.012 eV (1%). A finer k-mesh moved such values by under 0.01 eV on average (under 1%), and by 0.17 eV at most.", "Energies are electronic ones, extrapolated to no smearing, with no zero-point, thermal or entropy terms and no spin–orbit coupling. They hold for this slab and coverage, and the slab's size wasn't varied for this case."], "reacting_bonds": {"site_and_mechanism": "at the grafted Ti, with the molecule's hydrogen going straight to the F", "bonds_to_form": ["H125–F121", "Ti120–N124"], "bonds_to_break": ["N124–H125"], "bonds_free_to_break_or_stay": ["Ti120–F121"]}, "outcome": "One saddle was found on the path. The path's largest rise is from the path's start to the products apart.", "values": [{"quantity": "barrier", "definition": "The energy of the saddle less that of the path's start.", "eV": {"r²SCAN+rVV10": 1.32, "rev-vdW-DF2": 1.18, "RPBE": 1.1}, "agreement": "The slab's 2 methods with dispersion span 0.14 eV, or 11% of r²SCAN+rVV10's value.", "zero_point_term_to_add_eV": {"r²SCAN+rVV10": -0.11}}, {"quantity": "saddle's energy from the gas", "definition": "The energy of the saddle less that of the reactants apart. It's negative where the saddle lies below the gas's level.", "eV": {"r²SCAN+rVV10": 0.76, "rev-vdW-DF2": 0.77, "RPBE": 1.22}, "agreement": "The slab's 2 methods with dispersion agree on the sign, and span 0.01 eV, or 1% of r²SCAN+rVV10's value. RPBE, without dispersion, has the same sign as r²SCAN+rVV10.", "zero_point_term_to_add_eV": {"r²SCAN+rVV10": 0.01}}, {"quantity": "reverse barrier", "definition": "The energy of the saddle less that of the path's end.", "eV": {"r²SCAN+rVV10": 0.14, "rev-vdW-DF2": 0.13, "RPBE": 0.21}, "agreement": "The slab's 2 methods with dispersion span 0.01 eV, or 7% of r²SCAN+rVV10's value.", "zero_point_term_to_add_eV": {"r²SCAN+rVV10": -0.01}}, {"quantity": "largest rise", "definition": "Each method's own largest rise from one state to a later one, between the reactants and the products, among the states that it calculated. In r²SCAN+rVV10 it's from the path's start to the products apart.", "eV": {"r²SCAN+rVV10": 1.87, "rev-vdW-DF2": 1.68, "RPBE": 1.39}, "agreement": "The slab's 2 methods with dispersion span 0.19 eV, or 10% of r²SCAN+rVV10's value.", "zero_point_term_to_add_eV": {"r²SCAN+rVV10": -0.19}}, {"quantity": "adsorption energy", "definition": "The energy of the path's start less that of the reactants apart. It's negative where the gas binds, before it reacts. Only places near the reacting sites were searched.", "eV": {"r²SCAN+rVV10": -0.56, "rev-vdW-DF2": -0.42, "RPBE": 0.13}, "agreement": "The slab's 2 methods with dispersion agree on the sign, and span 0.14 eV, or 25% of r²SCAN+rVV10's value. RPBE, without dispersion, has the opposite sign to r²SCAN+rVV10.", "zero_point_term_to_add_eV": {"r²SCAN+rVV10": 0.12}}, {"quantity": "reaction energy", "definition": "The energy of the products apart less that of the reactants apart. It's negative where the step releases energy. The surface after was relaxed from this path's end, and may not be in its lowest form.", "eV": {"r²SCAN+rVV10": 1.31, "rev-vdW-DF2": 1.26, "RPBE": 1.39}, "agreement": "The slab's 2 methods with dispersion agree on the sign, and span 0.05 eV, or 4% of r²SCAN+rVV10's value. RPBE, without dispersion, has the same sign as r²SCAN+rVV10.", "zero_point_term_to_add_eV": {"r²SCAN+rVV10": -0.06}}, {"quantity": "reaction energy before anything leaves", "definition": "The energy of the path's end less that of the reactants apart.", "eV": {"r²SCAN+rVV10": 0.62, "rev-vdW-DF2": 0.64, "RPBE": 1.02}, "agreement": "The slab's 2 methods with dispersion agree on the sign, and span 0.02 eV, or 3% of r²SCAN+rVV10's value. RPBE, without dispersion, has the same sign as r²SCAN+rVV10.", "zero_point_term_to_add_eV": {"r²SCAN+rVV10": 0.02}}, {"quantity": "desorption energy of what leaves", "definition": "The energy of the products apart less that of the path's end. It includes the surface's relaxation afterwards, and no barrier to it was searched for.", "eV": {"r²SCAN+rVV10": 0.69, "rev-vdW-DF2": 0.62, "RPBE": 0.37}, "agreement": "The slab's 2 methods with dispersion agree on the sign, and span 0.07 eV, or 10% of r²SCAN+rVV10's value. RPBE, without dispersion, has the same sign as r²SCAN+rVV10.", "zero_point_term_to_add_eV": {"r²SCAN+rVV10": -0.08}}], "rate_constants": {"about": "log₁₀ of rates in s⁻¹ over one saddle at one site, by harmonic transition-state theory. Each takes its method's energies, and r²SCAN+rVV10's quantum vibrations of the atoms that the zero-point terms cover, with those under 50 cm⁻¹ raised to that. The spread is that of the methods with dispersion. It isn't the whole error, since tunnelling, other paths, anharmonic motion and the other atoms' entropy are left out. None is given where a barrier is too low for the theory, or from a molecule that the method binds by under 3kT. They haven't been checked against measurements, and aren't rates of growth or etching.", "tables": [{"of": "From the gas over the saddle. It's for a free site and an ideal gas at 1 Torr, and holds while adsorbed molecules mostly desorb again. None is given where they would mostly fill the site. The products lie above this saddle, so the whole step can be far slower.", "rates": [{"celsius": 100, "log10_per_second": {"r²SCAN+rVV10": -8.4, "rev-vdW-DF2": -8.4, "RPBE": -14.6}, "spread_in_decades": 0.0}, {"celsius": 200, "log10_per_second": {"r²SCAN+rVV10": -6.2, "rev-vdW-DF2": -6.3, "RPBE": -11.1}, "spread_in_decades": 0.1}, {"celsius": 300, "log10_per_second": {"r²SCAN+rVV10": -4.8, "rev-vdW-DF2": -4.8, "RPBE": -8.9}, "spread_in_decades": 0.0}, {"celsius": 400, "log10_per_second": {"r²SCAN+rVV10": -3.8, "rev-vdW-DF2": -3.8, "RPBE": -7.2}, "spread_in_decades": 0.0}]}, {"of": "From the path's start over the saddle. The molecule can desorb instead, so this doesn't rank gases by how readily they react. The products lie above this saddle, so the whole step can be far slower.", "rates": [{"celsius": 100, "log10_per_second": {"r²SCAN+rVV10": -3.5, "rev-vdW-DF2": -1.6, "RPBE": null}, "spread_in_decades": 1.9}, {"celsius": 200, "log10_per_second": {"r²SCAN+rVV10": 0.0, "rev-vdW-DF2": 1.4, "RPBE": null}, "spread_in_decades": 1.4}, {"celsius": 300, "log10_per_second": {"r²SCAN+rVV10": 2.3, "rev-vdW-DF2": 3.5, "RPBE": null}, "spread_in_decades": 1.2}, {"celsius": 400, "log10_per_second": {"r²SCAN+rVV10": 3.8, "rev-vdW-DF2": 4.9, "RPBE": null}, "spread_in_decades": 1.1}]}, {"of": "Backwards from the path's end over the saddle. The molecule can desorb instead, so this doesn't rank gases by how readily they react.", "rates": [{"celsius": 100, "log10_per_second": {"r²SCAN+rVV10": 10.3, "rev-vdW-DF2": 10.5, "RPBE": 9.4}, "spread_in_decades": 0.2}, {"celsius": 200, "log10_per_second": {"r²SCAN+rVV10": 10.7, "rev-vdW-DF2": 10.8, "RPBE": 10.0}, "spread_in_decades": 0.1}, {"celsius": 300, "log10_per_second": {"r²SCAN+rVV10": 11.0, "rev-vdW-DF2": 11.1, "RPBE": 10.4}, "spread_in_decades": 0.1}, {"celsius": 400, "log10_per_second": {"r²SCAN+rVV10": 11.1, "rev-vdW-DF2": 11.2, "RPBE": 10.6}, "spread_in_decades": 0.1}]}]}, "notes": ["A separate search over sites and conformers found no product of this equation alone that lies more than 0.05 eV below this path's."], "states": {"about": "All of these are r²SCAN+rVV10's, unless a key names another method. An atom's number is its place in the cell, and a bonded neighbour is any atom within about 1.3 times the sum of the covalent radii, which at a saddle can be a mere contact. Energies count from the surface before the step, with any arriving gas far away. An imaginary wavenumber is from DFT's curvature along a direction that the optimiser's model gave, so its size is a lower limit. Stiff vibrations are the harmonic ones above 1300 cm⁻¹, of the atoms around the reacting bonds alone. Where a molecule has no bound empty level, its LUMO is a state of its box. A d band's centre is taken from 10 eV below the Fermi level to 5 eV above. The dipole is the whole cell's, and is positive where its positive end is on top.", "in_order": [{"state": "the surface before the step", "is": "a minimum", "lengths_Å": {"Ti120–F121": 1.8}, "bonded_neighbours_Å": {"Ti120": "F123 1.80, F122 1.80, F121 1.80, N97 1.81", "F121": "Ti120 1.80"}, "bader_charges_e": {"Ti120": 2.27, "F121": -0.68}, "work_function_eV": 3.83, "d_band_centres_from_the_fermi_level_eV": {"Ti120": 0.29}, "dipole_e_Å": 1.07}, {"state": "the arriving gas", "is": "a molecule of NH₃", "lengths_Å": {"N124–H125": 1.01}, "stiff_vibrations_per_cm": [1669, 1671, 3476, 3592, 3593], "bonded_neighbours_Å": {"N124": "H126 1.01, H125 1.01, H127 1.01", "H125": "N124 1.01"}, "bader_charges_e": {"N124": -1.05, "H125": 0.35}, "homo_lumo_gap_eV": {"r²SCAN+rVV10": 6.23}}, {"state": "the path's start", "is": "a minimum", "energy_eV": -0.56, "lengths_Å": {"H125–F121": 2.39, "Ti120–N124": 2.3, "N124–H125": 1.01, "Ti120–F121": 1.85}, "stiff_vibrations_per_cm": [1653, 1654, 3411, 3538, 3585], "bonded_neighbours_Å": {"Ti120": "F123 1.82, F122 1.85, F121 1.85, N97 1.83, N124 2.30", "F121": "Ti120 1.85", "N124": "H127 1.01, H125 1.01, H126 1.02, Ti120 2.30", "H125": "N124 1.01"}, "bader_charges_e": {"Ti120": 2.29, "F121": -0.72, "N124": -1.13, "H125": 0.4, "sum over the atoms from the gas": 0.09}, "work_function_eV": 3.36, "dipole_e_Å": 1.31}, {"state": "the saddle", "is": "a saddle", "energy_eV": 0.76, "lengths_Å": {"H125–F121": 1.3, "Ti120–N124": 2.08, "N124–H125": 1.15, "Ti120–F121": 3.01}, "angles_deg": {"N124–H125–F121": 160, "Ti120–F121–H125": 52, "H125–N124–Ti120": 93, "F121–Ti120–N124": 53}, "imaginary_wavenumber_per_cm": 161, "stiff_vibrations_per_cm": [1467, 1619, 1755, 3484, 3575], "bonded_neighbours_Å": {"Ti120": "F123 1.79, F122 1.79, N97 1.80, N124 2.08", "F121": "none", "N124": "H127 1.01, H126 1.01, H125 1.15, Ti120 2.08", "H125": "N124 1.15"}, "bader_charges_e": {"Ti120": 2.22, "F121": -0.8, "N124": -1.28, "H125": 0.58}, "work_function_eV": 3.61, "dipole_e_Å": 1.18}, {"state": "the path's end", "is": "a minimum", "energy_eV": 0.62, "lengths_Å": {"H125–F121": 1.0, "Ti120–N124": 1.98, "N124–H125": 1.53, "Ti120–F121": 3.6}, "stiff_vibrations_per_cm": [1522, 2440, 3469, 3557], "bonded_neighbours_Å": {"Ti120": "F123 1.80, F122 1.80, N97 1.81, N124 1.98", "F121": "H125 1.00", "N124": "H126 1.02, H127 1.02, Ti120 1.98", "H125": "F121 1.00"}, "bader_charges_e": {"Ti120": 2.22, "F121": -0.79, "N124": -1.28, "H125": 0.68}, "work_function_eV": 3.7, "dipole_e_Å": 1.13}, {"state": "the surface after the step", "is": "a minimum", "lengths_Å": {"Ti120–N124": 1.91}, "stiff_vibrations_per_cm": [1513, 3510, 3610], "bonded_neighbours_Å": {"Ti120": "F123 1.81, F122 1.81, N97 1.83, N124 1.91", "N124": "H126 1.01, H127 1.01, Ti120 1.91"}, "bader_charges_e": {"Ti120": 2.22, "N124": -1.28}, "work_function_eV": 3.5, "dipole_e_Å": 1.24}, {"state": "the leaving gas", "is": "a molecule of HF", "lengths_Å": {"H125–F121": 0.92}, "stiff_vibrations_per_cm": [4093], "bonded_neighbours_Å": {"F121": "H125 0.92", "H125": "F121 0.92"}, "bader_charges_e": {"F121": -0.72, "H125": 0.72}, "homo_lumo_gap_eV": {"r²SCAN+rVV10": 9.74}}]}, "structures": {"about": "Positions in Å of the reacting groups and the atoms that hold them, with the vacuum along +z. The slab is periodic in its plane, so two bonded atoms may be printed a cell apart. The minima and saddles are r²SCAN+rVV10's.", "the path's start": "N97 2.59 7.47 15.45; Ti120 2.62 7.53 17.28; F121 4.25 6.88 17.86; F122 1.24 8.61 17.87; F123 1.76 6.02 17.81; N124 3.71 9.41 18.03; H125 4.51 9.15 18.59; H126 4.03 9.97 17.24; H127 3.08 9.97 18.59", "the saddle": "N97 2.60 7.46 15.43; Ti120 2.68 7.48 17.22; F121 5.65 7.53 17.72; F122 1.06 7.87 17.88; F123 3.06 5.87 17.91; N124 3.78 8.99 18.14; H125 4.75 8.38 18.12; H126 3.93 9.83 17.59; H127 3.49 9.25 19.08", "the path's end": "N97 2.59 7.46 15.42; Ti120 2.49 7.36 17.23; F121 6.00 7.41 17.99; F122 0.86 7.80 17.87; F123 2.90 5.75 17.91; N124 3.77 8.59 18.11; H125 5.11 7.85 18.10; H126 3.96 9.47 17.65; H127 3.57 8.78 19.09"}, "run_times": ["search for the lowest product with the learned potential PET-MAD and D3(BJ), 2 runs (125 to 127 atoms): 344 to 443 s each on 16 vCPUs (AMD EPYC).", "first guesses at the step's saddles with the learned potential PET-MAD and D3(BJ), 2 runs (125 to 127 atoms): 417 to 460 s each on 16 vCPUs (AMD EPYC).", "relaxations with a learned potential, and not DFT, 3 runs (123 to 127 atoms): 19 to 45 s each on one shared H100.", "checks of the proposed structures with the learned potential PET-MAD and D3(BJ), 3 runs (125 to 127 atoms): 22 to 153 s each on 8 vCPUs (AMD EPYC, Intel Xeon).", "r²SCAN+rVV10 relaxation in our DFT code, with the learned potential PET-MAD choosing the steps, 15 runs (120 to 127 atoms): 134 to 516 s each on 16 vCPUs (AMD EPYC, Intel Xeon).", "r²SCAN+rVV10 single point in our DFT code, with a search for lower electronic states, 18 runs (120 to 127 atoms): 561 to 2,625 s each on 16 vCPUs (AMD EPYC, Intel Xeon, Intel Xeon 6975P-C).", "r²SCAN+rVV10 relaxation of a molecule in our DFT code, with the learned potential PET-MAD choosing the steps, 3 runs (2 to 5 atoms): 14 to 21 s each on 8 vCPUs (AMD EPYC).", "r²SCAN+rVV10 single point of a molecule in our DFT code, with a search for lower electronic states, 3 runs (2 to 5 atoms): 12 to 45 s each on 8 vCPUs (AMD EPYC, Intel Xeon).", "search for the step's paths with the learned potential PET-MAD and D3(BJ) (127 atoms): 3,420 s on 16 vCPUs (Intel Xeon).", "searches for saddles and their ends with a learned potential, and not DFT, 3 runs (127 atoms): 24 to 297 s each on one shared H100.", "turning groups about their bonds, with no energies: 4 s on 4 vCPUs (AMD EPYC).", "r²SCAN+rVV10 search for saddles and their ends in our DFT code, with the learned potential PET-MAD choosing the steps (127 atoms): 2,582 s on 16 vCPUs (AMD EPYC).", "rev-vdW-DF2 single point of a molecule in our DFT code, with a search for lower electronic states, 2 runs (2 to 4 atoms): 20 to 31 s each on 8 vCPUs (AMD EPYC, Intel Xeon).", "RPBE single point of a molecule in our DFT code, with a search for lower electronic states, 2 runs (2 to 4 atoms): 12 to 21 s each on 8 vCPUs (AMD EPYC, Intel Xeon).", "rev-vdW-DF2 single point in our DFT code, with a search for lower electronic states (123 atoms): 489 s on 16 vCPUs (AMD EPYC).", "RPBE single point in our DFT code, with a search for lower electronic states (123 atoms): 913 s on 16 vCPUs (Intel Xeon).", "rev-vdW-DF2 single points on 4 structures in our DFT code, with a search for lower electronic states (127 atoms): 1,451 s on 16 vCPUs (AMD EPYC).", "RPBE single points on 4 structures in our DFT code, with a search for lower electronic states (127 atoms): 1,211 s on 16 vCPUs (AMD EPYC).", "r²SCAN+rVV10 force constants by finite differences in our DFT code, 5 runs (123 to 127 atoms): 1,353 to 2,697 s each on 16 vCPUs (AMD EPYC, Intel Xeon, Intel Xeon 6975P-C).", "r²SCAN+rVV10 force constants by finite differences in our DFT code, 2 runs (2 to 4 atoms): 71 to 80 s each on 8 vCPUs (AMD EPYC, Intel Xeon)."]}